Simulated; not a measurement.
{"formula": "Y5O4(TeO3)2Br3", "space_group": "C2/m", "property": "refractive index and optical absorption", "method": {"name": "r²SCAN by independent particles, moved to HSE06's gap, without excitons, local fields, phonons or spin–orbit coupling", "program": "dft", "known_error": "In our tests on 54 crystals with direct gaps over 1.2 eV, it missed the refractive index measured below the gap by 3% on average, while Abbe numbers were about a quarter too high, and absorption near the edge was often only half the measured."}, "notes": ["If p, d or f levels of Te form a band edge, spin–orbit coupling mixes them, which can shrink the spread between polarisations.", "Coordinates of k are in the reciprocal axes of the conventional cell.", "The remaining notes are on the crystal's structure and ground state.", "The gap in r²SCAN is typically 20 to 30% too narrow, by our tests.", "With spin–orbit coupling a gap in r²SCAN is usually too narrow, so it needn't be nearer the real one than the gap without."], "caution": "Some of these results are doubtful; see the notes after them.", "values": {"refractive_index_at_long_wavelengths": 2.01, "electronic_permittivity": 4.05, "refractive_index_at_589_nm": 2.06, "refractive_index_at_589_nm_by_polarisation": {"at 18° from c": 2.01, "along b": 2.07, "at 17° from a": 2.11}, "birefringence_at_long_wavelengths": 0.086, "birefringence_at_589_nm": 0.096, "abbe_number": 28, "onset_of_direct_absorption_at_1_per_μm_eV": 4.59, "onset_above_band_gap_eV": 0.03, "onset_of_direct_absorption_at_10_per_μm_eV": 4.64, "direct_absorption_at_589_nm_per_μm": 0, "efficiency_of_an_ideal_solar_cell_0.5_μm_thick_by_direct_absorption_percent": 0.0}, "structure": {"cell": {"a": 12.251, "b": 5.538, "c": 10.281, "beta": 91.7}, "sites": [["Y", "2a", 0, 0, 0], ["Y", "4i", 0.2917, 0, 0.0964], ["Y", "4i", 0.3972, 0, 0.7844], ["Te", "4i", 0.0819, 0, 0.6818], ["Br", "2d", 0, 0.5, 0.5], ["Br", "4i", 0.1781, 0, 0.3549], ["O", "4i", 0.226, 0, 0.7345], ["O", "8j", 0.0487, 0.2451, 0.8051], ["O", "8j", 0.1458, 0.2515, 0.0548]], "relaxed_in": "r²SCAN", "starting_structure": "a guess, made by putting other elements into another crystal's structure, and relaxing or resizing it with learned potentials"}, "ground_state": {"method": "r²SCAN", "program": "dft", "energy_above_hull_meV_per_atom": 0, "magnetic_order": "none"}, "notes_on_the_results": {"notes": ["Every transition is moved up by 0.71 eV, which makes the least direct gap 4.59 eV, as in HSE06. The band gap in HSE06 is 4.56 eV, and without phonons nothing is absorbed between the two.", "The transition across r²SCAN's least direct gap, at a point near k = (0.06, 0.51, 0.46), is allowed: its Kane energy 2|p|²/m is 1.87 eV, as a mean over polarisations.", "Some polarisation reaches 1 per μm at 4.59 eV, and at 4.83 eV all of them do, a spread of 0.23 eV. The first polarisation lies along b and the last at 30° from c, 90° apart.", "Up to 12 eV, the mean ε₂, smoothed by 0.1 eV, has peaks of 4.4 at 5.9 eV and 5.8 at 8.4 eV.", "Spin–orbit coupling, which is left out, narrows the least direct gap by 0.07 eV, and may move the onsets by as much.", "The onsets share the error of HSE06's gap. In our tests on crystals other than halides to which it gave 4 to 6 eV, HSE06 missed 14 measured band gaps by 0.4 eV on average, nearly always too narrow, and 28 edges of absorption by as much, either way."]}, "run_times": {"this_property": ["HSE06 single point with band energies (20 atoms, 24 k-points, bands at 9 k-points): 50 s on 16 vCPUs (Intel Xeon).", "r²SCAN single point with independent-particle optics (20 atoms, 64 k-points, 179 bands, k·p interpolation between the k-points): 2.8 min on 4 vCPUs (Intel Xeon).", "r²SCAN single point with independent-particle optics (20 atoms, 64 k-points, 1 k-point for the optics, 64 empty bands): 46 s on 4 vCPUs (Intel Xeon).", "Together these used 28 vCPU-minutes."]}}